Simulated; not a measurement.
{"material": "amorphous Zr₇₄Ta₂₁La₅ oxide", "family": "amorphous high-κ oxides", "design": {"base": "Zr", "second": "Ta", "second_percent": 21, "third": "La", "third_percent": 5, "fourth": null, "fourth_percent": 0, "nitrogen": 0}, "nominal_atomic_percent": {"La": 1.62, "O": 67.53, "Ta": 6.82, "Zr": 24.03}, "method": "One cell of this glass, which learned potentials quenched from the melt and DFT then relaxed. One cell's values scatter about the glass's. Springs kept the hot anions from pairing. So fast a quench leaves more disorder than a real glass has, and the composition may really crystallise or unmix. VASP then calculated the cells in r²SCAN+rVV10 at one k-point, without spin. A cell counts as relaxed if no force is over 0.15 eV/Å. A learned potential proposes how the ions follow a strain or a field, and directions in which it slides are pinned. That can leave one cell's modulus a fifth too high. The moduli are Voigt's averages, an upper bound. Neighbours are counted within 1.32 times the cation's usual distance to its three nearest anions, and their means are over the cations. The mean bond length averages each kind of bond's median. The formation energy is from the elements' crystals and molecules, whose runs had their own cutoff and k-meshes, with no correction. The electrons' responses are plain r²SCAN's. The spectrum is of independent electrons on a finer mesh, with the empty bands raised by HSE06's shift. Tauc's line is fitted where α is 30,000 to 200,000 per cm, and no gap is given where it ends well below the cells' lowest transitions. The index is at 633 nm, from ε∞ in a finite field, with that spectrum's dispersion.", "check_against_measurements": {"summary": "Against measurements on dense films and bulk glasses of oxides and oxynitrides, this method's mean error, and its root-mean-square error in a change, were: density 1% low and 5% (45 cases); Young's modulus 18% low and 21% (29 cases); index 1% high and 3% (34 cases); dielectric constant κ 3% low and 37% (76 cases); Tauc gap 13% low and 23% (31 cases, and 1 with no value). Over amorphous materials of all sorts, they were 1% high and 2% for 50 bond lengths, and 1% high and 13% for 53 coordination numbers. No formation energy or thermal conductivity was compared.", "properties": {"density": {"bar": "met", "least_change_taken_as_resolved": "12%"}, "Young's modulus": {"bar": "missed, with an error in a change of 21% (23% among films), against a bar of 11% and 64% for predicting no change", "least_change_taken_as_resolved": "26%"}, "refractive index": {"bar": "missed, with an error in a change of 4.1% among films, against a bar of 3.5% and 19% for predicting no change", "least_change_taken_as_resolved": "7%"}, "dielectric constant κ": {"bar": "missed, with an error in a change of 37% (45% among films), against a bar of 15% and 90% for predicting no change", "least_change_taken_as_resolved": "57%"}, "Tauc gap": {"bar": "missed, with an error in a change of 23%, against a bar of 9% and 39% for predicting no change", "least_change_taken_as_resolved": "26%"}, "mean bond length": {"bar": "missed, with an error in a change of 2.7% among films, against a bar of 2% and 22% for predicting no change", "least_change_taken_as_resolved": "4%"}, "mean coordination number": {"bar": "missed, with an error in a change of 13% (15% among films), against a bar of 10% and 69% for predicting no change", "least_change_taken_as_resolved": "17%"}}}, "known_limit": "In the comparison with measurements, five of nine films with much La or Zr had a calculated κ of 1.6 to 1.8 times the measured one, though two of LaLuO₃ had a third too little. So a rise in κ that comes from adding either may not be real.", "atoms_in_the_cell": {"La": 3, "O": 68, "Ta": 7, "Zr": 23}, "density_g_per_cm3": 6.235, "youngs_modulus_gpa": 114.421, "mean_coordination": 6.424, "mean_bond_length_angstrom": 2.149, "formation_energy_ev_per_atom": -3.542, "static_dielectric_constant": 22.889, "refractive_index": 2.168, "tauc_gap_ev": 4.925, "bulk_modulus_gpa": 109.477, "shear_modulus_gpa": 43.152, "electronic_dielectric_constant": 4.533, "hse06_gap_between_levels_at_gamma_ev": 4.969, "failures": [], "structure_from_the_learned_potential": {"cubic_cell_side_angstrom": 10.959, "positions_angstrom": {"La": [[0.253, 4.923, 0.934], [10.413, 8.694, 0.029], [7.475, 3.731, 3.607]], "O": [[6.64, 0.864, 7.582], [6.355, 4.682, 1.654], [7.569, 10.544, 3.471], [2.957, 9.877, 6.984], [0.231, 4.391, 8.031], [9.449, 10.483, 6.764], [0.449, 2.611, 0.555], [1.398, 8.406, 1.741], [8.494, 1.473, 5.116], [1.375, 0.277, 1.812], [10.917, 6.587, 4.254], [8.535, 5.4, 9.3], [3.374, 1.529, 6.657], [0.254, 4.153, 3.318], [9.458, 2.326, 2.869], [6.842, 8.998, 7.139], [7.133, 6.524, 0.095], [3.408, 3.978, 3.969], [5.98, 2.876, 10.503], [3.851, 5.9, 0.379], [5.393, 8.046, 9.51], [8.782, 8.455, 5.124], [1.818, 6.116, 6.283], [6.297, 8.254, 3.718], [0.119, 0.675, 4.66], [3.504, 2.819, 1.024], [0.582, 6.648, 9.97], [4.797, 6.257, 2.829], [4.764, 6.737, 6.736], [8.109, 8.468, 1.746], [5.423, 0.402, 5.213], [9.162, 3.936, 5.611], [3.935, 3.868, 6.579], [4.426, 10.28, 8.957], [3.935, 0.343, 0.186], [5.595, 10.665, 1.812], [6.211, 2.963, 5.584], [9.472, 10.683, 1.237], [10.45, 9.339, 3.313], [5.122, 8.208, 1.228], [7.836, 6.672, 7.146], [3.147, 8.576, 10.571], [0.09, 9.404, 8.31], [8.766, 8.394, 9.221], [9.362, 1.982, 7.679], [0.942, 1.266, 7.411], [2.674, 5.067, 8.677], [2.483, 7.642, 8.2], [7.382, 3.813, 7.654], [7.46, 1.377, 1.203], [1.227, 10.952, 9.86], [4.751, 8.92, 5.528], [2.442, 2.406, 9.358], [8.889, 3.748, 0.503], [6.467, 5.527, 5.187], [10.389, 6.759, 7.3], [5.701, 5.47, 8.961], [3.421, 9.353, 2.927], [2.228, 5.499, 2.203], [8.17, 6.182, 3.266], [1.269, 3.356, 5.597], [10.206, 6.938, 1.587], [1.659, 9.385, 4.947], [9.682, 0.786, 9.933], [6.805, 9.985, 10.706], [3.01, 0.842, 4.165], [2.779, 7.052, 4.129], [5.345, 2.595, 2.918]], "Ta": [[1.486, 9.823, 2.961], [9.635, 7.438, 3.338], [4.95, 9.612, 10.858], [10.492, 0.409, 8.343], [7.652, 10.336, 1.536], [7.723, 2.101, 6.763], [1.091, 6.122, 8.213]], "Zr": [[1.937, 0.321, 5.757], [4.286, 2.334, 4.965], [9.208, 4.961, 7.461], [2.947, 7.858, 5.948], [6.596, 6.865, 2.033], [10.522, 2.735, 4.598], [5.238, 10.003, 3.747], [7.194, 4.428, 10.645], [4.16, 4.412, 2.133], [3.274, 7.381, 2.0], [5.298, 10.36, 7.082], [1.693, 5.195, 4.343], [7.168, 7.173, 9.136], [5.35, 1.721, 1.008], [9.264, 8.478, 7.254], [9.262, 10.534, 4.653], [9.528, 1.837, 0.903], [2.231, 3.146, 7.581], [5.641, 4.789, 6.859], [2.113, 1.523, 0.133], [2.43, 9.622, 8.949], [3.978, 6.526, 9.508], [6.422, 7.526, 5.614]]}}, "structure_relaxed_by_dft": {"cubic_cell_side_angstrom": 10.905, "positions_angstrom": {"La": [[0.241, 4.913, 0.896], [10.386, 8.672, 0.048], [7.469, 3.69, 3.538]], "O": [[6.64, 0.84, 7.596], [6.284, 4.667, 1.619], [7.497, 10.495, 3.451], [2.955, 9.82, 6.95], [0.243, 4.348, 8.004], [9.383, 10.445, 6.732], [0.414, 2.627, 0.466], [1.374, 8.412, 1.749], [8.471, 1.47, 5.086], [1.331, 0.342, 1.819], [10.855, 6.542, 4.266], [8.526, 5.378, 9.266], [3.394, 1.5, 6.631], [0.238, 4.121, 3.304], [9.442, 2.249, 2.852], [6.831, 8.923, 7.164], [7.106, 6.525, 0.085], [3.391, 3.962, 3.954], [5.945, 2.851, 10.413], [3.817, 5.869, 0.381], [5.341, 8.015, 9.454], [8.695, 8.406, 5.09], [1.831, 6.057, 6.261], [6.248, 8.216, 3.681], [0.143, 0.636, 4.617], [3.465, 2.813, 1.015], [0.597, 6.634, 9.932], [4.749, 6.239, 2.829], [4.745, 6.708, 6.722], [8.088, 8.421, 1.759], [5.429, 0.418, 5.209], [9.106, 3.923, 5.57], [3.931, 3.845, 6.541], [4.386, 10.246, 8.926], [3.885, 0.343, 0.197], [5.559, 10.595, 1.77], [6.206, 2.95, 5.563], [9.433, 10.637, 1.232], [10.385, 9.286, 3.304], [5.087, 8.153, 1.21], [7.81, 6.615, 7.105], [3.101, 8.539, 10.531], [0.124, 9.353, 8.206], [8.766, 8.339, 9.18], [9.354, 2.014, 7.618], [0.951, 1.25, 7.391], [2.671, 5.026, 8.641], [2.47, 7.605, 8.162], [7.347, 3.78, 7.655], [7.414, 1.37, 1.203], [1.145, 10.877, 9.846], [4.768, 8.891, 5.516], [2.476, 2.34, 9.299], [8.805, 3.755, 0.576], [6.424, 5.506, 5.142], [10.352, 6.715, 7.253], [5.692, 5.447, 8.925], [3.402, 9.325, 2.898], [2.194, 5.483, 2.194], [8.126, 6.131, 3.241], [1.29, 3.288, 5.566], [10.177, 6.906, 1.587], [1.646, 9.331, 4.936], [9.542, 0.767, 9.86], [6.783, 9.901, 10.63], [3.025, 0.787, 4.128], [2.754, 7.033, 4.109], [5.32, 2.571, 2.904]], "Ta": [[1.476, 9.829, 2.98], [9.581, 7.398, 3.332], [4.907, 9.564, 10.803], [10.418, 0.412, 8.295], [7.606, 10.273, 1.508], [7.677, 2.087, 6.73], [1.083, 6.097, 8.166]], "Zr": [[1.94, 0.319, 5.746], [4.28, 2.331, 4.93], [9.17, 4.907, 7.426], [2.966, 7.804, 5.926], [6.548, 6.829, 2.024], [10.48, 2.704, 4.581], [5.204, 9.984, 3.735], [7.144, 4.428, 10.563], [4.128, 4.412, 2.114], [3.232, 7.369, 1.979], [5.283, 10.316, 7.076], [1.682, 5.166, 4.321], [7.126, 7.178, 9.074], [5.316, 1.722, 0.984], [9.233, 8.435, 7.219], [9.194, 10.487, 4.608], [9.473, 1.828, 0.878], [2.24, 3.132, 7.552], [5.631, 4.772, 6.829], [2.087, 1.52, 0.148], [2.381, 9.587, 8.899], [3.951, 6.485, 9.456], [6.431, 7.494, 5.57]]}}, "run_times": ["melt and quench on the learned potential PET-MAD-S 1.6 (with VASP's single points, to correct its pressure), 6 runs (98 to 101 atoms): 7,234 to 8,376 s each on 4 vCPUs (AMD EPYC).", "r²SCAN+rVV10 relaxation in VASP, 6 runs (98 to 101 atoms): 321 to 787 s each on 16 vCPUs (AMD EPYC, Intel Xeon).", "r²SCAN response to a field in VASP, 4 runs (98 to 101 atoms): 1,695 to 3,286 s each on 16 vCPUs (AMD EPYC, Intel Xeon).", "r²SCAN+rVV10 force constants in VASP, 4 runs (98 to 101 atoms): 345 to 959 s each on 16 vCPUs (AMD EPYC, Intel Xeon).", "r²SCAN+rVV10 elastic constants in VASP, 6 runs (98 to 101 atoms): 629 to 1,714 s each on 16 vCPUs (AMD EPYC, Intel Xeon).", "HSE06 levels in VASP, 4 runs (98 to 101 atoms): 165 to 301 s each on 16 vCPUs (AMD EPYC, Intel Xeon).", "r²SCAN optical spectrum in VASP, 4 runs (98 to 101 atoms): 589 to 1,275 s each on 16 vCPUs (AMD EPYC)."]}